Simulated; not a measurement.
{"formula": "Sr2CaO3", "space_group": "Fddd", "property": "electronic permittivity and Born charges", "method": {"name": "HSE06 perturbation theory, with the ions held, on the structure from r²SCAN", "program": "dft", "known_error": "In our tests of HSE06 on 19 crystals without moments, the electronic permittivity was typically 2% from the measured one, and at worst 35% too low."}, "notes": ["Those differ slightly, which adds to the error of any difference between the runs, and can by itself fail a check.", "The indices and the reflectance, at normal incidence, hold well below the gap and above the vibrations, and the polarisability is by Clausius and Mossotti's relation. A single permittivity is a mean over directions, and the single index and the reflectance follow from the mean electronic permittivity. The principal indices are listed lowest first, and the birefringence is their spread.", "Tensors have x along a and y in the plane of a and b, and a Born tensor is that of the atom at its site's listed position, with a row for each direction of the field. An element's sites are numbered in the structure's order.", "The structure's stability wasn't tested in HSE06.", "The remaining notes are on the crystal's structure and ground state.", "The gap in r²SCAN is typically 20 to 30% too narrow, by our tests."], "caution": "Some of these results are doubtful; see the notes after them.", "structure": {"origin_choice": 2, "cell": {"a": 7.134, "b": 10.085, "c": 21.387}, "sites": [["Sr", "16g", 0.125, 0.125, 0.041], ["Sr", "16g", 0.125, 0.125, 0.3761], ["Ca", "16g", 0.125, 0.125, 0.5419], ["O", "16e", 0.386, 0.125, 0.125], ["O", "32h", 0.1197, 0.3693, 0.7109]], "relaxed_in": "r²SCAN", "starting_structure": "a calculated one from the Alexandria database"}, "values": {"electronic_permittivity": 3.37, "refractive_index": 1.83, "principal_refractive_indices": [1.834, 1.835, 1.836], "birefringence": 0.001, "reflectance_below_the_gap": 0.087, "electronic_polarisability_Å3_per_formula_unit": 10.1, "electronic_permittivity_tensor": [[3.37, 0, 0], [0, 3.37, 0], [0, 0, 3.36]], "born_charges_e": [{"site": "Sr1", "mean": 2.41, "tensor": [[2.46, -0.02, 0], [-0.02, 2.38, 0], [0, 0, 2.38]]}, {"site": "Sr2", "mean": 2.41, "tensor": [[2.37, 0.04, 0], [0.05, 2.44, 0], [0, 0, 2.43]]}, {"site": "Ca", "mean": 2.3, "tensor": [[2.3, 0.02, 0], [0.02, 2.3, 0], [0, 0, 2.3]]}, {"site": "O1", "mean": -2.38, "tensor": [[-2.35, 0, 0], [0, -2.45, 0.01], [0, -0.01, -2.34]]}, {"site": "O2", "mean": -2.37, "tensor": [[-2.39, 0, -0.08], [0, -2.33, 0.01], [-0.07, 0, -2.39]]}]}, "ground_state": {"method": "r²SCAN", "program": "dft", "energy_above_hull_meV_per_atom": 26, "magnetic_order": "none"}, "notes_on_the_results": {"notes": ["The field's k-mesh was a little too coarse. So HSE06's response is corrected by two thirds of the change that r²SCAN shows from that mesh to a converged one, since HSE06's electronic permittivity changed by about that share in our tests. Uncorrected, the mean electronic permittivity is 3.34."]}, "run_times": {"this_property": ["HSE06 single point (24 atoms, 9 k-points): 15 s on 16 vCPUs (AMD EPYC).", "HSE06 DFPT permittivity and Born charges with their ground state (24 atoms, 9 k-points): 13 min on 16 vCPUs (AMD EPYC).", "r²SCAN DFPT permittivity and Born charges with their ground state (24 atoms, 9 k-points): 53 s on 16 vCPUs (AMD EPYC).", "r²SCAN DFPT permittivity and Born charges with their ground state (24 atoms, 32 k-points, further k-points of its own for the field's response): 22 s on 16 vCPUs (AMD EPYC).", "Together these used 3.8 vCPU-hours."]}}